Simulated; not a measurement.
{"material": "GaN with Be on 25% of the cation sites and Sn on 25% of the cation sites, stress-free", "series": ["GaN with 12 Be on cation sites and 12 X on cation sites, in a cell of 48 formula units, stress-free: the element X changes", "GaN with n Be on cation sites and n Sn on cation sites, in a cell of 48 formula units, stress-free: the number n changes", "GaN with 12 X on cation sites and 12 Sn on cation sites, in a cell of 48 formula units, stress-free: the element X changes"], "method": "Plane-wave PAW DFT in our DFT code, with static nuclei, in a neutral periodic cell of 48 formula units, Ga24Be12Sn12N48. Structures were searched with the learned potential PET-MAD, which also proposed the steps, and relaxed on r²SCAN+rVV10's forces at the k-point (¼, ¼, ¼). Values in r²SCAN, PBEsol and LDA are each relaxed again in that functional, on its own lattice, and HSE06's are single points on the r²SCAN+rVV10 structures. Energies, gaps and charges are taken on four k-points that include Γ, after a search for lower electronic states, which also tries spin in the main method, and in the others if the gap is narrow. A gap is between the last filled and the first empty level there, a defect's included. The smooth cutoff is centred at 570 eV, or 510 eV in HSE06. The cell's size and c/a are free, and it keeps its hexagonal or cubic shape. The cations are in one fixed quasi-random arrangement. Coordinations are Hoppe's effective ones, with their weighted bond lengths. The layered structure is the wurtzite's own cell, relaxed with each column's mean buckling held at zero, so it needn't be a minimum. Rock salt and zinc blende have a quasi-random arrangement of their own. Two cells' levels are lined up by the mean electrostatic potential at their N atoms. There is no vibrational, surface or interface energy.", "known_errors": ["The checks against measurements give mean differences, for r²SCAN+rVV10 unless another method is named. Our marks were set beforehand. A value's is in brackets, and changes between compositions or stresses have to be within 50% of their size, with 80% going the right way.", "The lattice constant a, against AlScN and GaScN films: 0.8% off on 13 values (mark 1%); the changes are 31% off; 9 of 9 go the right way. This met our marks.", "The ratio c/a, against AlScN, AlBN, GaScN and ZnMgO films: 0.9% off on 20 values (mark 1.5%); the changes are 33% off; 12 of 12 go the right way. This met our marks.", "The HSE06 gap, against AlScN, AlBN, AlYN and ZnMgO films: 12% off on 13 values (mark 10%); the changes are 39% off; 7 of 8 go the right way. This missed our marks.", "The dopant's share past which rock salt is lower than wurtzite, against where it first appears in films: 33% off on 4 values (mark 25%). This missed our marks. It's 49% against 35 to 40% in AlScN, 37% against 58% in ZnMgO, and 19% against 30% in AlCrN.", "Other dopants weren't checked, nor the effects of vacancies or strain.", "VASP's r²SCAN+rVV10 differs by 1% on 7 energies (of 339 meV per formula unit on average).", "In undoped crystals, on 33 energies (of 350 meV per formula unit on average), the differences from the RPA are 3% for r²SCAN+rVV10, 5% for r²SCAN, 9% for PBEsol, 6% for LDA and 4% for HSE06.", "A doped cell's stress-free phases are searched twice, the second time harder. So a lower form may remain.", "Another quasi-random arrangement of the dopants changed 36 energies between phases by 5% on average, and 27 meV per formula unit at most."], "energy_over_the_wurtzite_phase_meV_per_formula_unit": {"layered hexagonal (held flat)": {"r²SCAN+rVV10": 354.1, "r²SCAN": 352.3, "PBEsol": 342.6, "LDA": 356.5, "HSE06": 353.8, "methods_agree_on_the_sign": "yes"}, "zinc blende": {"r²SCAN+rVV10": 14.6, "r²SCAN": 15.1, "PBEsol": 12.1, "LDA": 11.8, "HSE06": 19.6, "methods_agree_on_the_sign": "yes"}}, "lowest_of_these": {"r²SCAN+rVV10": "wurtzite", "r²SCAN": "wurtzite", "PBEsol": "wurtzite", "LDA": "wurtzite", "HSE06": "wurtzite"}, "changes": {"from": "GaN, stress-free", "the layered hexagonal (held flat) phase's energy over the wurtzite phase's, in meV per formula unit": {"r²SCAN+rVV10": -136.1, "r²SCAN": -143.1, "PBEsol": -125.5, "LDA": -130.5, "HSE06": -135.9, "methods_agree_on_the_sign": "yes"}, "the zinc blende phase's energy over the wurtzite phase's, in meV per formula unit": {"r²SCAN+rVV10": 0.9, "r²SCAN": 1.1, "PBEsol": 0.5, "LDA": 1.0, "HSE06": 0.7, "methods_agree_on_the_sign": "too close to tell"}, "the wurtzite phase's gap, in eV": {"r²SCAN+rVV10": -0.92, "r²SCAN": -0.9, "PBEsol": -0.87, "LDA": -1.0, "HSE06": -1.01, "methods_agree_on_the_sign": "yes"}, "the wurtzite phase's last filled and first empty levels, in eV": {"HSE06": [0.33, -0.69]}}, "phases": {"wurtzite": {"search": "PET-MAD relaxed 51 starts, of which 51 kept this phase, and r²SCAN+rVV10 refined 2.", "r²SCAN+rVV10": {"a_A": 3.176, "c_A": 5.135, "c_over_a": 1.617, "mean_u": 0.3781, "least_and_most_buckling_of_a_column_A": [0.48, 0.78], "volume_per_cation_site_A3": 22.43, "by_element": {"Ga": {"coordination": 3.9, "bond_A": 1.947, "bader_charge_e": 1.64}, "Be": {"coordination": 3.8, "bond_A": 1.802, "bader_charge_e": 1.73}, "Sn": {"coordination": 4.0, "bond_A": 2.052, "bader_charge_e": 2.02}, "N": {"coordination": 3.8, "bond_A": 1.925, "bader_charge_e": -1.76}}}, "r²SCAN": {"a_A": 3.184, "c_A": 5.145}, "PBEsol": {"a_A": 3.177, "c_A": 5.145}, "LDA": {"a_A": 3.149, "c_A": 5.102}, "gap_eV": {"r²SCAN+rVV10": 1.45, "r²SCAN": 1.46, "PBEsol": 1.02, "LDA": 1.13, "HSE06": 2.25}}, "layered hexagonal (held flat)": {"r²SCAN+rVV10": {"a_A": 3.269, "c_A": 4.893, "c_over_a": 1.497, "mean_u": 0.5, "least_and_most_buckling_of_a_column_A": [0.0, 0.0], "volume_per_cation_site_A3": 22.64, "by_element": {"Ga": {"coordination": 3.5, "bond_A": 1.929, "bader_charge_e": 1.67}, "Be": {"coordination": 3.0, "bond_A": 1.716, "bader_charge_e": 1.74}, "Sn": {"coordination": 4.2, "bond_A": 2.078, "bader_charge_e": 2.1}, "N": {"coordination": 3.0, "bond_A": 1.877, "bader_charge_e": -1.79}}}, "r²SCAN": {"a_A": 3.269, "c_A": 4.947}, "PBEsol": {"a_A": 3.276, "c_A": 4.892}, "LDA": {"a_A": 3.25, "c_A": 4.838}, "gap_eV": {"r²SCAN+rVV10": 0.54, "r²SCAN": 0.52, "PBEsol": 0.21, "LDA": 0.35, "HSE06": 1.3}, "last_filled_and_first_empty_levels'_shifts_from_the_wurtzite_phase_eV": {"HSE06": [0.88, -0.07]}}, "rock salt": {"search": "PET-MAD relaxed 27 starts, of which 0 kept this phase, and r²SCAN+rVV10 refined 2.", "not_found": "In r²SCAN+rVV10 it distorted past our own limit of 0.40 Å rms. It ended 0.58 Å rms from that lattice's sites. That end lies at +617.9 meV per formula unit from the wurtzite phase."}, "zinc blende": {"search": "PET-MAD relaxed 51 starts, of which 51 kept this phase, and r²SCAN+rVV10 refined 2.", "r²SCAN+rVV10": {"a_A": 4.477, "volume_per_cation_site_A3": 22.43, "by_element": {"Ga": {"coordination": 4.0, "bond_A": 1.948, "bader_charge_e": 1.63}, "Sn": {"coordination": 4.0, "bond_A": 2.05, "bader_charge_e": 2.0}, "Be": {"coordination": 3.9, "bond_A": 1.815, "bader_charge_e": 1.73}, "N": {"coordination": 3.8, "bond_A": 1.931, "bader_charge_e": -1.75}}}, "r²SCAN": {"a_A": 4.487}, "PBEsol": {"a_A": 4.481}, "LDA": {"a_A": 4.442}, "gap_eV": {"r²SCAN+rVV10": 1.47, "r²SCAN": 1.47, "PBEsol": 1.04, "LDA": 1.16, "HSE06": 2.25}, "last_filled_and_first_empty_levels'_shifts_from_the_wurtzite_phase_eV": {"HSE06": [-0.12, -0.12]}}}, "r²SCAN+rVV10_structure_of_the_wurtzite_phase": {"cell_A": [[9.529, 0.0, 0.0], [0.0, 11.003, 0.0], [0.0, 0.0, 10.269]], "fractional_positions": {"Ga": "0.0054 0.0040 0.0097; 0.1683 0.2431 0.0084; 0.0087 0.0057 0.4903; 0.1675 0.2417 0.4967; 0.0141 0.1659 0.7486; 0.1831 0.4078 0.7546; 0.0043 0.6744 0.2499; 0.0065 0.4960 0.5056; 0.0039 0.6613 0.7481; 0.3127 0.1587 0.2514; 0.4879 0.4083 0.2465; 0.4909 0.2397 0.5172; 0.4811 0.9286 0.2437; 0.4775 0.9362 0.7555; 0.8356 0.2377 0.9944; 0.6661 0.9995 0.4991; 0.8408 0.2419 0.5052; 0.6603 0.1677 0.7494; 0.8311 0.4095 0.7482; 0.6593 0.4969 0.9898; 0.8457 0.9226 0.2415; 0.6651 0.4905 0.5133; 0.8370 0.7525 0.5003; 0.6681 0.6578 0.7553", "Be": "0.0126 0.1616 0.2508; 0.1710 0.4030 0.2479; 0.1681 0.9341 0.2467; 0.1790 0.9520 0.7545; 0.3258 0.0094 0.9980; 0.3254 0.0128 0.5064; 0.3245 0.1617 0.7458; 0.4954 0.4159 0.7573; 0.3363 0.4915 0.9940; 0.3319 0.6540 0.7598; 0.6648 0.9957 0.0011; 0.8342 0.7562 0.0010", "Sn": "0.0101 0.4992 0.9965; 0.1664 0.7671 0.9787; 0.1664 0.7715 0.5170; 0.4888 0.2445 0.9779; 0.5019 0.7601 0.9778; 0.3197 0.6571 0.2343; 0.3324 0.4893 0.5111; 0.5005 0.7630 0.5168; 0.6650 0.1573 0.2463; 0.8470 0.4073 0.2527; 0.6728 0.6689 0.2435; 0.8391 0.9189 0.7613", "N": "0.0128 0.0082 0.1970; 0.1533 0.2545 0.1964; 0.9990 0.1683 0.4262; 0.1618 0.4113 0.4258; 0.0173 0.9975 0.6841; 0.1784 0.2467 0.6859; 0.0020 0.1665 0.9354; 0.1865 0.4127 0.9412; 0.0201 0.5030 0.1977; 0.1590 0.7687 0.1872; 0.0003 0.6651 0.4400; 0.1798 0.9328 0.4254; 0.0043 0.4923 0.6950; 0.1804 0.7374 0.7102; 0.9823 0.6759 0.9370; 0.1749 0.9403 0.9233; 0.3172 0.9990 0.1742; 0.4887 0.2456 0.1850; 0.3341 0.1586 0.4395; 0.5076 0.4078 0.4355; 0.3206 0.0099 0.6777; 0.4906 0.2552 0.7048; 0.3173 0.1529 0.9256; 0.4902 0.4260 0.9312; 0.3224 0.4818 0.1785; 0.4953 0.7555 0.1863; 0.3335 0.6667 0.4377; 0.4908 0.9307 0.4366; 0.3472 0.5028 0.7054; 0.4923 0.7470 0.7147; 0.3313 0.6499 0.9379; 0.4975 0.9399 0.9433; 0.6640 0.9856 0.1774; 0.8493 0.2354 0.1854; 0.6663 0.1680 0.4468; 0.8349 0.4149 0.4508; 0.6595 0.9991 0.6863; 0.8363 0.2429 0.6918; 0.6725 0.1501 0.9413; 0.8287 0.4093 0.9409; 0.6624 0.4903 0.1849; 0.8445 0.7534 0.1766; 0.6698 0.6611 0.4455; 0.8343 0.9162 0.4363; 0.6585 0.4913 0.6984; 0.8336 0.7421 0.6863; 0.6857 0.6676 0.9459; 0.8273 0.9118 0.9587"}}, "run_times": ["one phase's search with PET-MAD, and its r²SCAN+rVV10 relaxations in our DFT code, 6 runs (96 atoms): 119 to 589 s each on 8 vCPUs (AMD EPYC 9755, Intel Xeon).", "one route's r²SCAN+rVV10 relaxations and elastic bands in our DFT code, with starts and steps from PET-MAD (96 atoms): 1,239 s on 8 vCPUs (AMD EPYC 9755).", "r²SCAN+rVV10 single points in our DFT code, with a search for lower electronic states and Bader charges (96 atoms): 832 s on 8 vCPUs (AMD EPYC 9755).", "the phases, bands and saddle relaxed again in r²SCAN, in our DFT code, with steps from PET-MAD (96 atoms): 706 s on 8 vCPUs (AMD EPYC 9755).", "r²SCAN single points in our DFT code, with a search for lower electronic states (96 atoms): 516 s on 8 vCPUs (AMD EPYC 9755).", "the phases, bands and saddle relaxed again in PBEsol, in our DFT code, with steps from PET-MAD (96 atoms): 520 s on 8 vCPUs (AMD EPYC 9755).", "PBEsol single points in our DFT code, with a search for lower electronic states (96 atoms): 434 s on 8 vCPUs (AMD EPYC 9755).", "the phases, bands and saddle relaxed again in LDA, in our DFT code, with steps from PET-MAD (96 atoms): 645 s on 8 vCPUs (AMD EPYC 9755).", "LDA single points in our DFT code, with a search for lower electronic states (96 atoms): 402 s on 8 vCPUs (AMD EPYC 9755).", "HSE06 single points in our DFT code, with a search for lower electronic states (96 atoms): 82 s on one H100."]}